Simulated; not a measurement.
{"formula": "Bi2RuO6", "space_group": "P4_2/mnm", "property": "Mössbauer parameters", "of": {"nucleus": "99Ru"}, "method": {"name": "r²SCAN", "program": "dft", "known_error": "In our tests its isomer shifts missed 11 measured ones by 0.06 mm/s on average, of a range of 1.9."}, "notes": ["The parameters are for atoms at rest. Velocities are for the γ ray of 89.4 keV. The coupling is eQVzz, for the excited level's tabulated quadrupole moment Q of +231 mb (Stone, IAEA, INDC(NDS)-0833, 2021).", "The hyperfine field rests on the calculated magnetic order, leaves out its orbital and dipolar parts, which can be as large, and isn't given as a value. In our tests on two oxides, with parallel spins, it was 0.9 and 2.9 times the measured one.", "The isomer shift is against Ru metal, from the density at the nucleus by a straight line that is fitted to the measured shifts of 11 sites. Four of those are complex ions, which we calculated in salts of our own choice. We haven't compared this nucleus's calculated couplings with measured ones.", "Spin–orbit coupling is left out, which can move the gradients at and beside Bi. In our tests it moved some heavy elements' by next to nothing, and Bi's in Bi₂Se₃ by over half.", "The gradients are those of the magnetic state, whose order, uneven filling of the orbitals or slight distortion can give a site a gradient or an asymmetry that the structure's symmetry forbids.", "The gradient at Ru depends on how its open d shell is filled, which spin–orbit coupling, left out here, can change. In our tests on four salts of Fe with nearly degenerate d orbitals, the splittings were mostly 1.6 to 3 times too large.", "Where the asymmetry is near 1, the signs and Vzz's axis say little.", "A range runs over a site's atoms, which the magnetic state makes differ.", "The remaining notes are on the crystal's structure and ground state.", "Without a U, r²SCAN can turn an insulating oxide or halide with moments into a metal.", "The magnetic orders were compared without spin–orbit coupling, which is strong on Ru, and can change which is lowest.", "r²SCAN can give a metal moments that are too large, or that the real one lacks, and can choose the wrong order."], "structure": {"cell": {"a": 4.973, "c": 10.072}, "sites": [["Bi", "4e", 0, 0, 0.3338], ["Ru", "2a", 0, 0, 0], ["O", "4f", 0.2779, 0.2779, 0], ["O", "8j", 0.318, 0.318, 0.3528]], "relaxed_in": "r²SCAN", "starting_structure": "a calculated one from the Alexandria database"}, "values": {"sites": {"Ru": {"isomer_shift_mm_per_s": -0.01, "quadrupole_coupling_mm_per_s": {"from": 0.13, "to": 0.19}, "Vzz_1e21_V_per_m2": {"from": 1.62, "to": 2.45}, "asymmetry": {"from": 0.19, "to": 0.97}, "Vzz_axis": "at right angles to c", "contact_hyperfine_field_T": null}}}, "ground_state": {"method": "r²SCAN", "program": "dft", "energy_above_hull_meV_per_atom": 67, "magnetic_order": "antiferromagnetic"}, "notes_on_the_results": {"notes": ["At Ru the calculation gives a contact hyperfine field of size 35.6 T.", "By Löwdin's projections, Ru's d orbitals hold 6.01 electrons, and dxy + dx²−y² − (dxz + dyz)/2 − dz² is +0.12, with z along the axis of Vzz. These counts move charge from anions to cations, so they compare only between sites with like neighbours, and to about 0.03 electron. A positive imbalance makes Vzz more positive, but uneven p orbitals, which aren't counted, often outweigh it.", "The remaining notes are on the crystal's structure and ground state.", "The crystal lies 67 meV per atom above another structure of this formula, one built by analogy with a form of Bi₂WO₆, in space group C2/m."]}, "run_times": {"this_property": ["r²SCAN single point with electric field gradients, 2 runs (36 atoms, spin-polarised): 34 s (100 k-points) and 40 s (216 k-points) on 16 vCPUs (AMD EPYC).", "r²SCAN single point (36 atoms, 192 k-points, spin-polarised): 58 s on 16 vCPUs (AMD EPYC).", "Together these used 35 vCPU-minutes."]}}